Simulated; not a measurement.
{"formula": "BeO", "space_group": "P6_3mc", "property": "a dopant's or impurity's charge states, levels and formation energy", "of": {"defect": "Ti on Be's site"}, "series": ["Guests on Be's site in BeO (P6_3mc)", "Ti on Be's site in different crystals"], "results": {"r²SCAN": {"method": {"name": "r²SCAN supercell at one k-point, searched from several starting structures in PBEsol, corrected for its size, and set against HSE06's band edges, with the energies of the states that are stable or nearly so from a larger supercell of 224 atoms", "program": "VASP 6.6.1 for the supercells and the alignment of the band edges, and our DFT code for the host's permittivities, gap in HSE06 and competing phases, with our own scripts for the search, the relaxations and the size correction", "known_error": "As it's run here, against 45 measured levels of 3d metals on a site (19 in Si or Ge), this method was 0.21 eV off on average, or 17% of the gap (101% at worst), and mostly too high, where guessing mid-gap is 24% off. Any that it didn't find in the gap (8) count as at its edge. That missed our pass mark, since it often mistook the change from one guest to another. As it's run here, 30 levels of 3d metals were 0.19 eV from measured ones on average, or 22% of their mean depth, and mostly too high. Any that it didn't find in the gap (1) count as at its edge. The tests of the method as it's run here weren't blind: the calculation, and our rules for which values count, were refined after results on those cases had been seen, though nothing was fitted to them. With earlier builds and no larger supercell, a blind test passed our mark on 28 levels of Ti to Cu, nearly all in tetrahedral semiconductors, whose depths were 0.18 eV from measured ones on average (21% of the mean depth), though both in gaps of over 3.5 eV were 0.8 eV too high. Formation energies were checked only for 8 interstitial 3d metals in Si, and were 0.43 eV (16%) from measured ones on average, and mostly too low.", "formation_energies": "They are VASP's, all lowered by 0.21 eV, which is our DFT code's difference from it on single points at a charge of +1, each with its own elements. That is because VASP's PAW files here are lighter."}, "values": {"host_band_gap_in_HSE06_eV": 9.56, "stable_charges": [2, 1, 0, -1, -2, -4], "further_charges_may_be_stable": true, "transition_levels": [{"charges": "+2/+1", "above_valence_band_eV": 3.7, "below_conduction_band_eV": 5.87}, {"charges": "+1/0", "above_valence_band_eV": 5.57, "below_conduction_band_eV": 4.0}, {"charges": "0/-1", "above_valence_band_eV": 8.23, "below_conduction_band_eV": 1.34}, {"charges": "-1/-2", "above_valence_band_eV": 9.03, "below_conduction_band_eV": 0.53}, {"charges": "-2/-4", "above_valence_band_eV": 9.2, "below_conduction_band_eV": 0.36}], "formation_energy_with_fermi_level_at_valence_band_top_eV": {"+2": -5.27, "+1": -1.57, "0": 3.99, "-1": 12.22, "-2": 21.25, "-3": 30.55, "-4": 39.65}, "formation_energy_with_fermi_level_in_mid_gap_eV": 3.21, "growth_for_these_energies": {"favours_the_defect": "most", "chemical_potentials_from_elements_at_0_K_eV": {"Ti": -0.35, "Be": -0.67}, "in_equilibrium_with": ["solid TiO from the Materials Project"]}, "unpaired_electrons": {"+2": 0, "+1": 1, "0": 2, "-1": 3, "-2": null, "-4": 0}, "capture_of_a_carrier": {"charge_before": 0, "captures": "hole", "zero_phonon_line_eV": 5.57, "relaxation_energy_eV": 1.15, "mean_phonon_energy_meV": 103, "huang_rhys_factor": 11.2, "classical_barrier_to_nonradiative_capture_eV": 4.23, "emission_peak_if_radiative_eV": 4.41, "emission_width_at_300_K_eV": 0.83}}, "bader_charges": {"method": "Bader's partition of r²SCAN's density in our DFT code, on VASP's structures and spins, in units of e. They are usually much smaller than formal charges.", "doubt": "For this defect, or for many in silicon, our DFT code warned of the partition, or left some electrons in basins without a nucleus. So all these charges may be far off.", "by_the_cell's_charge": {"+2": {"guest": 2.26, "atom_that_it_replaces": 1.76, "nearest_neighbours": [{"element": "O", "count": 4, "mean_charge": -1.47, "in_the_perfect_crystal": -1.76}]}, "+1": {"guest": 1.93, "atom_that_it_replaces": 1.76, "nearest_neighbours": [{"element": "O", "count": 4, "mean_charge": -1.6, "in_the_perfect_crystal": -1.76}]}, "0": {"guest": 1.49, "atom_that_it_replaces": 1.76, "nearest_neighbours": [{"element": "O", "count": 4, "mean_charge": -1.69, "in_the_perfect_crystal": -1.76}]}, "−1": {"guest": 1.03, "atom_that_it_replaces": 1.76, "nearest_neighbours": [{"element": "O", "count": 5, "mean_charge": -1.75, "in_the_perfect_crystal": -1.76}]}, "−2": {"guest": 0.59, "atom_that_it_replaces": 1.76, "nearest_neighbours": [{"element": "O", "count": 4, "mean_charge": -1.79, "in_the_perfect_crystal": -1.76}]}, "−4": {"guest": -1.32, "atom_that_it_replaces": 1.76, "nearest_neighbours": [{"element": "Be", "count": 3, "mean_charge": 1.66, "in_the_perfect_crystal": 1.76}, {"element": "O", "count": 4, "mean_charge": -1.66, "in_the_perfect_crystal": -1.76}]}}}, "second_code": {"method": "Our DFT code repeated the stable states in r²SCAN as single points on VASP's structures and spins, with its own PAW files and its own energies of the elements. It then searched each for a lower electronic state, with the spin free and the atoms held. The structures, the band edges, any change in a larger supercell and any hydrogen-like estimate are taken from the first calculation, so those aren't checked.", "levels_above_valence_band": {"(+2/+1)": {"VASP_eV": 3.7, "dft_eV": 3.69, "difference_as_percent_of_the_gap": -0.1}, "(+1/0)": {"VASP_eV": 5.57, "dft_eV": 5.57, "difference_as_percent_of_the_gap": 0.1}, "(0/−1)": {"VASP_eV": 8.23, "dft_eV": 8.26, "difference_as_percent_of_the_gap": 0.3}, "(−1/−2)": {"VASP_eV": 9.03, "dft_eV": 9.05, "difference_as_percent_of_the_gap": 0.2}, "(−2/−4)": {"VASP_eV": 9.2, "dft_eV": 9.16, "difference_as_percent_of_the_gap": -0.4}}, "formation_energy_from_the_elements_in_mid_gap": {"VASP_eV": 3.74, "dft_eV": 3.53, "difference_as_percent": -5.7}, "search_by_charge": {"+2": "It found no state more than 0.05 eV lower.", "+1": "It found no state more than 0.05 eV lower.", "0": "It found no state more than 0.05 eV lower.", "−1": "It found no state more than 0.05 eV lower.", "−2": "It found no state more than 0.05 eV lower.", "−4": "It found no state more than 0.05 eV lower."}}, "g0w0": {"method": "Our DFT code ran G₀W₀ from r²SCAN, without spin–orbit coupling, on the host's own cell, with a k-mesh of 5×5×3, and on the defect's closed shells, with the supercell's 104 sites and one k-point. A closed shell's quasiparticle gives the level with the atoms held, and our own code corrects that for the cell's size, taking its charge as a point. VASP's energy of the relaxation that follows is added where an electron leaves, and subtracted where one arrives. A level that takes several electrons at once is the mean of its steps. These levels weren't converged in the cell's size or checked against measurements, and a d or f level can depend strongly on the functional from which G₀W₀ starts.", "host's_gap_eV": 11.27, "levels": {"(+2/+1)": {"r²SCAN's_level_as_percent_of_HSE06's_gap": 39, "G₀W₀'s_level_above_its_valence_band_eV": 4.17, "as_percent_of_its_gap": 37, "steps": [{"from_charge": 2, "to_charge": 1, "G₀W₀'s_level_with_the_atoms_held_eV": 5.46, "r²SCAN's_relaxation_energy_eV": 1.32, "change_in_a_larger_supercell_eV": 0.03}]}}}}, "HSE06": {"method": {"name": "HSE06 supercell at one k-point, with the atoms relaxed from where r²SCAN left them after a search in PBEsol, and corrected for its size, with r²SCAN's changes of energy in a larger supercell of 224 atoms", "program": "Our DFT code, after the semilocal runs in VASP 6.6.1, with our own scripts for the search, the relaxations and the size correction", "known_error": "As it's run here, against 45 measured levels of 3d metals on a site (19 in Si or Ge), this method was 0.18 eV off on average, or 16% of the gap (101% at worst), where guessing mid-gap is 24% off. Any that it didn't find in the gap (7) count as at its edge. That missed our pass mark, since it often mistook the change from one guest to another. As it's run here, 30 levels of 3d metals were 0.18 eV from measured ones on average, or 21% of their mean depth. Any that it didn't find in the gap (5) count as at its edge. The tests of the method as it's run here weren't blind: the calculation, and our rules for which values count, were refined after results on those cases had been seen, though nothing was fitted to them."}, "values": {"host_band_gap_eV": 9.56, "stable_charges": [2, 1, 0, -1, -4], "further_charges_may_be_stable": true, "transition_levels": [{"charges": "+2/+1", "above_valence_band_eV": 3.27, "below_conduction_band_eV": 6.29}, {"charges": "+1/0", "above_valence_band_eV": 5.41, "below_conduction_band_eV": 4.16}, {"charges": "0/-1", "above_valence_band_eV": 8.24, "below_conduction_band_eV": 1.32}, {"charges": "-1/-4", "above_valence_band_eV": 9.0, "below_conduction_band_eV": 0.56}], "capture_of_a_carrier": {"charge_before": 0, "captures": "hole", "zero_phonon_line_eV": 5.41, "relaxation_energy_eV": 1.16, "mean_phonon_energy_meV": 105, "huang_rhys_factor": 11.0, "classical_barrier_to_nonradiative_capture_eV": 3.89, "emission_peak_if_radiative_eV": 4.25, "emission_width_at_300_K_eV": 0.84}}}, "DD-RSH-CAM": {"method": {"name": "DD-RSH-CAM supercell at one k-point, with the atoms relaxed from where r²SCAN left them after a search in PBEsol, and corrected for its size, with r²SCAN's changes of energy in a larger supercell of 224 atoms", "program": "Our DFT code, after the semilocal runs in VASP 6.6.1, with our own scripts for the search, the relaxations and the size correction", "known_error": "As it's run here, against 42 measured levels of 3d metals on a site (19 in Si or Ge), this method was 0.23 eV off on average, or 19% of the gap (89% at worst), where guessing mid-gap is 24% off. Any that it didn't find in the gap (7) count as at its edge. That missed our pass mark, since it often mistook the change from one guest to another. It gave no value for 3 more. As it's run here, 27 levels of 3d metals were 0.44 eV from measured ones on average, or 51% of their mean depth. We count that as a miss. Any that it didn't find in the gap (7) count as at its edge. It gave no value for 3 more, which may be the harder ones. The tests of the method as it's run here weren't blind: the calculation, and our rules for which values count, were refined after results on those cases had been seen, though nothing was fitted to them."}, "values": {"host_band_gap_eV": 11.66, "stable_charges": [2, 1, 0, -1, -4], "further_charges_may_be_stable": true, "transition_levels": [{"charges": "+2/+1", "above_valence_band_eV": 4.28, "below_conduction_band_eV": 7.38}, {"charges": "+1/0", "above_valence_band_eV": 6.68, "below_conduction_band_eV": 4.98}, {"charges": "0/-1", "above_valence_band_eV": 9.91, "below_conduction_band_eV": 1.75}, {"charges": "-1/-4", "above_valence_band_eV": 10.6, "below_conduction_band_eV": 1.07}], "capture_of_a_carrier": {"charge_before": 0, "captures": "hole", "zero_phonon_line_eV": 6.68, "relaxation_energy_eV": 1.27, "mean_phonon_energy_meV": 105, "huang_rhys_factor": 12.2, "classical_barrier_to_nonradiative_capture_eV": 5.74, "emission_peak_if_radiative_eV": 5.41, "emission_width_at_300_K_eV": 0.88}}}}, "agreement": "The functionals r²SCAN, HSE06 and DD-RSH-CAM agree that this defect can turn positive (a donor level) or negative (an acceptor level), but not on its charges: in r²SCAN it is stable at a charge of +2, +1, 0, −1, −2 and −4; in HSE06 and DD-RSH-CAM at +2, +1, 0, −1 and −4. A level counts here however deep it is, and needn't dope the crystal. Further charges may be stable in each. Of the levels that can be compared, (+2/+1) differs most: r²SCAN, HSE06 and DD-RSH-CAM put it 39%, 34% and 37% of the way up their gaps, and differ by 5% of the gap. These results aren't independent: the hybrids start from r²SCAN's structures and spins, or from each other's, and try no other charge, and r²SCAN takes HSE06's band edges.", "formation_energy_from_the_elements_in_mid_gap": {"about": "The guest comes from its element at 0 K, and any atom that it replaces returns to its own, so no compound limits their chemical potentials. The Fermi level is in the middle of HSE06's gap, and each method has its own lowest charge there. The elements have r²SCAN's structures and magnetic orders in each method, but for weak moments and moves worth under 0.05 eV, and any change that r²SCAN found in a larger supercell is added in each. Unless it's noted otherwise, the r²SCAN and rev-vdW-DF2 values are VASP's, shifted by our DFT code's difference from it on single points in r²SCAN. The HSE06 value comes from the same code and supercells as its levels, with no dispersion forces. The rev-vdW-DF2 value comes from single points in VASP on r²SCAN's structures and spins, at each charge within 0.5 eV of the lowest in r²SCAN. HSE06's and rev-vdW-DF2's formation energies haven't been checked against measurements. HSE06's value rests on elemental Ti, and a hybrid is poorly suited to a metal with partly filled d bands. The shift of VASP's values is 0.21 eV downwards.", "r²SCAN": {"program": "VASP, shifted towards our DFT code", "charge": 1, "energy_eV": 3.53}, "HSE06": {"program": "our DFT code", "charge": 1, "energy_eV": 3.15, "by_charge_with_fermi_level_at_valence_band_top_eV": {"+2": -4.91, "+1": -1.63, "0": 3.77, "−1": 12.02, "−4": 39.02}}, "rev-vdW-DF2": {"program": "VASP, shifted towards our DFT code", "charge": 1, "energy_eV": 3.96}, "agreement": {"on_the_sign": "they agree", "spread_eV": 0.81, "spread_as_percent_of_the_mean_size": 23}}, "explaining_quantities": {"about": "These are for the first supercell, and the charges that came out stable, except those whose energy is only an estimate. Each functional relaxes from the last one's structure, and stops once it's predicted to gain under 8 meV more (16 in r²SCAN, after its first step), so distances may be a few hundredths of an Å off its own minimum, or still the last one's. One k-point can split bonds that should be equal, by as much as 6% for a soft centre in a narrow gap, and so a splitting of that size doesn't show a real distortion. A guest's move off its site may be false too. Orbitals are Kohn–Sham ones at the supercell's one k-point, which misses the band edges, and count from that functional's own valence-band top with no correction for the cell's charge, so they aren't transition levels. The nearest atoms needn't all be bonded.", "host_band_edges_on_r²SCAN's_structure_with_the_mean_potentials_aligned": {"r²SCAN": {"valence_band_top_eV": 0.0, "conduction_band_bottom_eV": 8.57}, "HSE06": {"valence_band_top_eV": -0.89, "conduction_band_bottom_eV": 8.67}}, "host_static_permittivity_in_r²SCAN_principal_values": [6.7, 6.7, 7.5], "r²SCAN": {"moments_and_shares": "within VASP's atomic spheres", "nearest_atoms_of_the_replaced_atom_Å": {"O": [1.64, 1.64, 1.64, 1.65]}, "by_charge": {"+2": {"nearest_atoms_Å": {"O": [1.79, 1.8, 1.82, 1.83]}, "guest_off_its_site_Å": 0.13, "largest_move_of_a_host_atom_Å": 0.2, "the_cell's_moment_μB": 0, "highest_filled_orbital": {"eV": -0.31, "percent_on_the_guest": 0}, "lowest_empty_orbital": {"eV": 3.56, "percent_on_the_guest": 86}}, "+1": {"nearest_atoms_Å": {"O": [1.84, 1.89, 1.9, 1.97]}, "guest_off_its_site_Å": 0.22, "largest_move_of_a_host_atom_Å": 0.31, "the_cell's_moment_μB": 1, "moment_on_the_guest_μB": 0.89, "highest_filled_orbital": {"eV": 3.81, "percent_on_the_guest": 88}, "lowest_empty_orbital": {"eV": 4.65, "percent_on_the_guest": 88}}, "0": {"nearest_atoms_Å": {"O": [1.95, 1.95, 1.95, 2.04, 2.42]}, "guest_off_its_site_Å": 0.19, "largest_move_of_a_host_atom_Å": 0.36, "the_cell's_moment_μB": 2, "moment_on_the_guest_μB": 1.66, "highest_filled_orbital": {"eV": 5.45, "percent_on_the_guest": 90}, "lowest_empty_orbital": {"eV": 7.33, "percent_on_the_guest": 82}}, "-1": {"nearest_atoms_Å": {"O": [1.98, 2.0, 2.03, 2.1, 2.41]}, "guest_off_its_site_Å": 0.24, "largest_move_of_a_host_atom_Å": 0.47, "the_cell's_moment_μB": 3, "moment_on_the_guest_μB": 2.02, "highest_filled_orbital": {"eV": 6.58, "percent_on_the_guest": 66}, "lowest_empty_orbital": {"eV": 8.03, "percent_on_the_guest": 81}}, "-2": {"is_settled": false, "nearest_atoms_Å": {"O": [2.0, 2.07, 2.07, 2.08], "Be": [2.47, 2.48]}, "guest_off_its_site_Å": 0.22, "largest_move_of_a_host_atom_Å": 0.57, "the_cell's_moment_μB": 4, "moment_on_the_guest_μB": 2.21, "highest_filled_orbital": {"eV": 6.82, "percent_on_the_guest": 83}, "lowest_empty_orbital": {"eV": 8.69, "percent_on_the_guest": 72}}, "-4": {"nearest_atoms_Å": {"O": [1.93, 1.94, 1.94, 2.24], "Be": [2.24, 2.24, 2.24]}, "guest_off_its_site_Å": 0.47, "largest_move_of_a_host_atom_Å": 0.77, "the_cell's_moment_μB": 0, "highest_filled_orbital": {"eV": 5.18, "percent_on_the_guest": 42}, "lowest_empty_orbital": {"eV": 7.41, "percent_on_the_guest": 80}}}}, "HSE06": {"moments_and_shares": "Hirshfeld's and Voronoi's, in our DFT code", "nearest_atoms_of_the_replaced_atom_Å": {"O": [1.64, 1.64, 1.64, 1.65]}, "by_charge": {"+2": {"nearest_atoms_Å": {"O": [1.79, 1.79, 1.79, 1.82]}, "guest_off_its_site_Å": 0.13, "largest_move_of_a_host_atom_Å": 0.18, "the_cell's_moment_μB": 0, "highest_filled_orbital": {"eV": -0.33, "percent_on_the_guest": 0}, "lowest_empty_orbital": {"eV": 5.06, "percent_on_the_guest": 75}}, "+1": {"nearest_atoms_Å": {"O": [1.83, 1.88, 1.89, 1.96]}, "guest_off_its_site_Å": 0.22, "largest_move_of_a_host_atom_Å": 0.3, "the_cell's_moment_μB": 1, "moment_on_the_guest_μB": 0.83, "highest_filled_orbital": {"eV": 3.27, "percent_on_the_guest": 77}, "lowest_empty_orbital": {"eV": 6.33, "percent_on_the_guest": 75}}, "0": {"nearest_atoms_Å": {"O": [1.95, 1.95, 1.95, 2.04, 2.41]}, "guest_off_its_site_Å": 0.2, "largest_move_of_a_host_atom_Å": 0.36, "the_cell's_moment_μB": 2, "moment_on_the_guest_μB": 1.58, "highest_filled_orbital": {"eV": 5.26, "percent_on_the_guest": 77}, "lowest_empty_orbital": {"eV": 8.85, "percent_on_the_guest": 57}}, "-1": {"nearest_atoms_Å": {"O": [1.97, 1.97, 2.04, 2.09, 2.43]}, "guest_off_its_site_Å": 0.23, "largest_move_of_a_host_atom_Å": 0.45, "the_cell's_moment_μB": 3, "moment_on_the_guest_μB": 1.97, "highest_filled_orbital": {"eV": 7.04, "percent_on_the_guest": 45}, "lowest_empty_orbital": {"eV": 9.48, "percent_on_the_guest": 52}}, "-4": {"nearest_atoms_Å": {"O": [1.93, 1.93, 1.93, 2.24], "Be": [2.26, 2.27, 2.27]}, "guest_off_its_site_Å": 0.46, "largest_move_of_a_host_atom_Å": 0.8, "the_cell's_moment_μB": 0, "highest_filled_orbital": {"eV": 5.45, "percent_on_the_guest": 30}, "lowest_empty_orbital": {"eV": 8.8, "percent_on_the_guest": 60}}}}, "DD-RSH-CAM": {"moments_and_shares": "Hirshfeld's and Voronoi's, in our DFT code", "nearest_atoms_of_the_replaced_atom_Å": {"O": [1.64, 1.64, 1.64, 1.65]}, "by_charge": {"+2": {"nearest_atoms_Å": {"O": [1.78, 1.78, 1.78, 1.81]}, "guest_off_its_site_Å": 0.13, "largest_move_of_a_host_atom_Å": 0.18, "the_cell's_moment_μB": 0, "highest_filled_orbital": {"eV": -0.36, "percent_on_the_guest": 0}, "lowest_empty_orbital": {"eV": 7.72, "percent_on_the_guest": 74}}, "+1": {"nearest_atoms_Å": {"O": [1.83, 1.88, 1.89, 1.95]}, "guest_off_its_site_Å": 0.21, "largest_move_of_a_host_atom_Å": 0.29, "the_cell's_moment_μB": 1, "moment_on_the_guest_μB": 0.85, "highest_filled_orbital": {"eV": 2.59, "percent_on_the_guest": 76}, "lowest_empty_orbital": {"eV": 9.08, "percent_on_the_guest": 73}}, "0": {"nearest_atoms_Å": {"O": [1.95, 1.95, 1.95, 2.03]}, "guest_off_its_site_Å": 0.14, "largest_move_of_a_host_atom_Å": 0.35, "the_cell's_moment_μB": 2, "moment_on_the_guest_μB": 1.63, "highest_filled_orbital": {"eV": 5.01, "percent_on_the_guest": 79}, "lowest_empty_orbital": {"eV": 11.6, "percent_on_the_guest": 50}}, "-1": {"nearest_atoms_Å": {"O": [1.97, 1.98, 2.05, 2.07]}, "guest_off_its_site_Å": 0.17, "largest_move_of_a_host_atom_Å": 0.43, "the_cell's_moment_μB": 3, "moment_on_the_guest_μB": 1.98, "highest_filled_orbital": {"eV": 7.51, "percent_on_the_guest": 38}, "lowest_empty_orbital": {"eV": 12.02, "percent_on_the_guest": 39}}, "-4": {"nearest_atoms_Å": {"O": [1.92, 1.92, 1.92, 2.27], "Be": [2.28, 2.28, 2.29]}, "guest_off_its_site_Å": 0.48, "largest_move_of_a_host_atom_Å": 0.81, "the_cell's_moment_μB": 0, "highest_filled_orbital": {"eV": 6.04, "percent_on_the_guest": 29}, "lowest_empty_orbital": {"eV": 11.35, "percent_on_the_guest": 57}}}}}, "structure": {"host": {"relaxed_in": "r²SCAN", "relaxed_by": "our DFT code", "cell": {"a": 2.691, "c": 4.371}, "sites": [["Be", "2b", "1/3", "2/3", 0], ["O", "2b", "1/3", "2/3", 0.3777]], "starting_structure": "a measured one from the Crystallography Open Database"}, "defect_in_r²SCAN": {"supercell_vectors_Å": [[6.727, 6.991, 0.0], [-2.691, 9.321, 0.0], [4.036, 2.33, 8.741]], "the_16_nearest_atoms_from_the_guest_by_charge_Å": {"+2": [["O", -1.49, -0.87, -0.45], ["O", 0.02, 1.74, -0.45], ["O", 1.53, -0.87, -0.45], ["O", 0.01, 0.0, 1.83], ["O", 0.02, 0.0, -2.46], ["Be", -1.41, -0.82, -2.17], ["Be", 0.02, 1.64, -2.17], ["Be", 1.44, -0.82, -2.17], ["Be", -2.8, 0.02, 0.15], ["Be", -1.41, 2.43, 0.16], ["Be", -1.39, -2.45, 0.16], ["Be", 1.45, 2.43, 0.16], ["Be", 1.4, -2.46, 0.16], ["Be", 2.84, 0.01, 0.16], ["Be", -1.41, -0.82, 2.38], ["Be", 0.01, 1.64, 2.38]], "+1": [["O", -1.57, -0.88, -0.39], ["O", 1.64, -0.85, -0.4], ["O", 0.07, 1.86, -0.4], ["O", 0.04, 0.04, 1.97], ["O", 0.04, 0.04, -2.36], ["Be", -1.4, -0.79, -2.06], ["Be", 1.49, -0.79, -2.04], ["Be", 0.05, 1.7, -2.04], ["Be", -1.38, -2.39, 0.23], ["Be", -2.77, 0.05, 0.23], ["Be", 1.44, -2.37, 0.22], ["Be", -1.33, 2.47, 0.22], ["Be", 1.45, 2.45, 0.22], ["Be", 2.85, 0.03, 0.23], ["Be", -1.34, -0.75, 2.44], ["Be", 1.41, -0.75, 2.43]], "0": [["O", -1.65, -0.95, -0.43], ["O", 0.0, 1.9, -0.43], ["O", 1.65, -0.95, -0.44], ["O", 0.0, 0.0, 2.04], ["O", 0.0, 0.0, -2.42], ["Be", -1.44, -0.82, -2.02], ["Be", 0.0, 1.67, -2.02], ["Be", 1.44, -0.83, -2.03], ["Be", 1.41, -2.39, 0.19], ["Be", 1.37, 2.42, 0.19], ["Be", -2.78, -0.01, 0.19], ["Be", -1.43, -2.39, 0.19], ["Be", 2.79, -0.03, 0.19], ["Be", -1.36, 2.44, 0.19], ["Be", 1.35, -0.78, 2.41], ["Be", -1.36, -0.77, 2.41]], "-1": [["O", -1.73, -0.85, -0.45], ["O", 1.76, -0.83, -0.45], ["O", 0.04, 1.99, -0.4], ["O", 0.03, 0.12, 2.1], ["O", 0.02, 0.1, -2.41], ["Be", -1.43, -0.74, -1.99], ["Be", 1.31, -2.2, 0.22], ["Be", 1.47, -0.73, -1.99], ["Be", -1.3, -2.22, 0.22], ["Be", 0.03, 1.74, -1.97], ["Be", -2.78, 0.08, 0.21], ["Be", -1.31, -0.68, 2.42], ["Be", 2.82, 0.08, 0.22], ["Be", -1.31, 2.5, 0.22], ["Be", 1.36, -0.68, 2.42], ["Be", 1.39, 2.5, 0.22]], "-2, not settled": [["O", 1.63, -0.95, -0.67], ["O", -0.24, 1.98, -0.54], ["O", -1.85, -0.78, -0.54], ["O", -0.23, 0.13, 2.06], ["Be", 2.47, 0.14, 0.13], ["Be", 1.11, -2.21, 0.12], ["O", -0.15, 0.09, -2.54], ["Be", 1.18, 2.29, 0.13], ["Be", -1.42, -2.15, 0.13], ["Be", 1.15, -0.67, 2.24], ["Be", 1.29, -0.75, -2.16], ["Be", -0.17, 1.71, -2.08], ["Be", -1.58, -0.71, -2.08], ["Be", -0.16, 1.66, 2.34], ["Be", -1.53, -0.69, 2.34], ["Be", -1.54, 2.49, 0.1]], "-4": [["O", -1.67, -0.96, 0.21], ["O", 0.0, 1.92, 0.2], ["O", 1.67, -0.98, 0.19], ["Be", 0.01, 1.25, -1.86], ["Be", 1.1, -0.62, -1.85], ["O", 0.01, 0.01, 2.24], ["Be", -1.06, -0.63, -1.87], ["Be", -2.04, 1.18, -1.48], ["Be", 0.01, -2.38, -1.49], ["Be", 2.08, 1.19, -1.49], ["Be", -1.41, -2.39, 0.54], ["Be", -2.78, -0.02, 0.56], ["Be", 1.37, 2.43, 0.54], ["Be", -1.36, 2.44, 0.56], ["Be", 1.42, -2.41, 0.56], ["Be", 2.8, -0.06, 0.54]]}}}, "notes": {"on all the methods": ["Charges from +2 to −4 were calculated, in a supercell of 104 atoms whose images lie 9.7 Å apart. There, at one mean-value k-point, away from Γ, VASP relaxed 86 defect structures with PBEsol, and then, with r²SCAN, the best at each charge that the defect held. A relaxation stops, often at its first step in the second functional, once it is predicted to gain under 4 meV more in the first or 8 meV in the second (16 after its first step), and that gain is counted. One that runs out of steps may have up to 50 meV left. The size correction (after Kumagai and Oba) uses a static permittivity of 6.7 to 7.5 by axis. Of the structures in PBEsol, 52 began from random distortions, at charges of +2, +1, 0, −1, −2, −3 and −4. Where PBEsol left other forms near the best there, the lowest few were relaxed in r²SCAN too. Last, three in PBEsol began from the best structure of a nearby charge. That stage found no clearly lower state that is counted.", "Only the nearest neighbours are listed, so longer bonds may be left out.", "Every value leaves out spin–orbit coupling, which in r²SCAN hardly changes the host's gap.", "The host was relaxed with its symmetry kept. On a coarser k-mesh that both codes took, VASP's gap with the supercell's PAW files differs from our DFT code's in HSE06 by +0.000 eV (+0.0%), and in DD-RSH-CAM by −0.006 eV (−0.1%).", "DD-RSH-CAM's share of exact exchange comes from the electronic permittivity in r²SCAN, and wasn't made self-consistent. Fitted to the screening in the random-phase approximation on r²SCAN's bands, its inverse range is 1.55 Å⁻¹.", "The search can still miss a lower structure. In 91 settled defects of a random sample, twelve further random starting structures at each charge that they held lowered the least energy at some Fermi level by over 0.1 eV in 11, in r²SCAN's first supercell. The median of those falls was 0.4 eV (17% of the gap), and the largest 1.9 eV. Counting unstable charges too, 27 of 424 states fell by over 0.1 eV. This record's values include no such further random structures.", "To scale any error here, 0.1 eV is 1% of this crystal's gap in HSE06. The tests and other runs of ours that the methods' notes cite mostly used earlier builds of the programs."], "on r²SCAN": ["Aligned by the mean electrostatic potential, HSE06's valence-band top lies 0.89 eV below r²SCAN's, and its conduction-band bottom 0.10 eV above r²SCAN's, whose gap is 8.57 eV with the supercell's settings. Unless it is said below, a deep level stays put while those edges move, so its depth changes by that edge's shift.", "With r²SCAN, VASP also relaxed the states that are stable or nearly so in a larger supercell, of 224 atoms whose images lie 12.5 Å apart, and corrected them likewise. That changed their energies by −0.10 eV at +2, −0.07 eV at +1, −0.09 eV at 0, −0.17 eV at −1, −0.33 eV at −2, −0.19 eV at −3 and −0.18 eV at −4. The results include those changes, while the structures and the relaxation that follows a capture are the first cell's. Any other charge takes the change of the nearest one that was repeated. Counting from the valence-band top, the first cell alone gave (+2/+1) at 3.67 eV; (+1/0) at 5.59 eV; (0/−1) at 8.31 eV; (−1/−4) at 9.15 eV. A still larger cell might move (−1/−2) by up to as much again, either way.", "The level (−2/−4) takes more than one electron at once, but there the charge −3 lies 0.10 eV higher, so near that a negative U isn't shown.", "At a charge of +2, it has 4 O at 1.79 to 1.83 Å, where Be had 4 O at 1.64 Å. At a charge of +1, with one unpaired electron and 95% of the atoms' spin on one Ti, it has 4 O at 1.84 to 1.97 Å, where Be had 4 O at 1.64 Å. At a charge of 0, with two unpaired electrons and 95% of the atoms' spin on one Ti, it has 4 O at 1.95 to 2.04 Å, where Be had 4 O at 1.64 Å. At a charge of −1, with three unpaired electrons and 86% of the atoms' spin on one Ti, it has 5 O at 1.98 to 2.41 Å, where Be had 4 O at 1.64 Å. At a charge of −2, with four unpaired electrons and 75% of the atoms' spin on one Ti, it has 4 O at 2.00 to 2.08 Å, where Be had 4 O at 1.64 Å.", "At a charge of 0 the defect can capture a hole from the valence-band top, which frees 5.57 eV. The atoms then move, by 0.9 amu^½ Å in mass-weighted distance, and give 1.15 eV to phonons, so the emission peaks at 4.41 eV. Of that relaxation, 0.44 eV is the correction for the cell's size, mostly for the ions' polarisation beyond it. The motion and its forces are only those within the cell. By the forces that set off that motion, the phonons' mean energy is 103 meV, and so the Huang–Rhys factor is 11. That makes the band 0.81 eV wide at half its height in the cold, and 0.83 eV at 300 K. The two states' parabolas cross 4.2 eV up, which is the classical barrier to capture without light. Any error in HSE06's gap passes into these energies. Stiff modes rule the phonons' mean energy, so the Huang–Rhys factor is a lower bound. This isn't the light of a transition within Ti's own d or f shells, which wasn't calculated. The hole is taken from its band's edge, though by this method it first traps itself in this crystal, by 0.62 eV, which would lower the zero-phonon line by as much. In our tests of an earlier version of this method in GaN, emission peaks were 0.15 to 0.9 eV too low, or 4 to 26% of its gap.", "Where Ti has a partly filled d or f shell, its levels are less sure, since r²SCAN misplaces such a shell. The spin isn't settled, since in the first supercell, with two unpaired electrons the charge of −2 lies only about 0.01 eV higher than with four. The search stops at a charge of −4, though the defect may have room for more electrons. So a level may be missing, and the formation energy too high where the Fermi level is high.", "O₂ is taken as no richer than at 1000 K and 1 bar, and all else is at 0 K. With the Fermi level less than 2.64 eV above the valence-band top its energy is below zero, so it would form until it had pushed the Fermi level back.", "The size correction reaches 3.4 eV in the first supercell, so the energy at a charge of −3 and −4 is less sure. Its structure at a charge of −4 isn't described here, and may differ by bonds that are broken or made. HSE06 often makes so wide a gap too narrow, by a few tenths of an eV or, in the widest, by over 2 eV, so levels may lie further from one edge or both than is given, and one just inside the true gap may be missed. The edges' error also passes into the formation energies of charged states, and of those with a shallow or localised carrier.", "The chemical potentials rest on energies at 0 K in r²SCAN, by our DFT code, of the elements, the host and any competing phases, each relaxed within its symmetry and searched for lower magnetic states in small cells. Those phases were picked from lists of known and predicted crystals by earlier calculations and learned potentials' estimates, so one may have been missed. Unmeasured cells that seem to be only the host with a little of the guest weren't counted.", "The formation energy depends only on the difference between the two chemical potentials, and other pairs may give the same."], "on HSE06": ["Our DFT code then relaxed the perfect cell and eight of the defect's structures in HSE06, on the same lattice. The perfect cell's atoms hardly moved. The valence-band top and the gap of 9.56 eV are HSE06's by our DFT code for the crystal's own cell, whose atoms were relaxed likewise, but on a k-mesh and with its symmetry kept. That hardly changed the gap.", "At each structure's end our DFT code searched for a lower electronic state, with the net spin free. The atoms were held in that search, so it can miss a state that is lower only once they have moved. For the states that count it found none more than 0.03 eV lower.", "With r²SCAN, VASP also relaxed the states that are stable or nearly so in a larger supercell, of 224 atoms whose images lie 12.5 Å apart, and corrected them likewise. That changed their energies by −0.10 eV at +2, −0.07 eV at +1, −0.09 eV at 0, −0.17 eV at −1, −0.33 eV at −2, −0.19 eV at −3 and −0.18 eV at −4. HSE06 wasn't run in that cell, and its energies at those charges are given the same changes. A still larger cell might move a level by up to as much again, either way. Any other charge takes the change of the nearest one that was repeated.", "As the Fermi level rises through the gap, the defect's charge goes from +2 to +1, then 0, then −1, then −4. (+2/+1) lies 3.27 eV above the valence-band top and 6.29 eV below the conduction-band bottom. (+1/0) lies 5.41 eV above the valence-band top and 4.16 eV below the conduction-band bottom. (0/−1) lies 8.24 eV above the valence-band top and 1.32 eV below the conduction-band bottom. (−1/−4) lies 9.00 eV above the valence-band top and 0.56 eV below the conduction-band bottom. It takes more than one electron at once, but there the charge −2 lies 0.01 eV higher and −3 lies 0.08 eV higher, so near that a negative U isn't shown.", "Counting from the valence-band top, the study from r²SCAN's energies, in the same gap, has (+2/+1) at 3.70 eV; (+1/0) at 5.57 eV; (0/−1) at 8.23 eV; (−1/−2) at 9.03 eV; (−2/−4) at 9.20 eV.", "At a charge of +2, it has 4 O at 1.79 to 1.82 Å, where Be had 4 O at 1.64 Å. At a charge of +1, with one unpaired electron and 84% of the atoms' spin on one Ti, it has 4 O at 1.83 to 1.96 Å, where Be had 4 O at 1.64 Å. At a charge of 0, with two unpaired electrons and 79% of the atoms' spin on one Ti, it has 4 O at 1.95 to 2.04 Å, where Be had 4 O at 1.64 Å. At a charge of −1, with three unpaired electrons and 66% of the atoms' spin on one Ti, it has 4 O at 1.97 to 2.09 Å, where Be had 4 O at 1.64 Å. At a charge of −4, it has 4 O at 1.93 to 2.24 Å and 3 Be at 2.26 Å, where Be had 4 O at 1.64 Å, and lies 0.5 Å off the site, and 3 Be atoms have moved 0.8 Å towards the defect's site.", "The defect's own relaxation in HSE06 gained 0.02 eV at +2, 0.02 eV at +1, 0.00 eV at 0, 0.01 eV at −1, 0.01 eV at −2, 0.03 eV at −3 and 0.02 eV at −4.", "At a charge of 0 the defect can capture a hole from the valence-band top, which frees 5.41 eV. The atoms then move, by 0.9 amu^½ Å in mass-weighted distance, and give 1.16 eV to phonons, so the emission peaks at 4.25 eV. Of that relaxation, 0.43 eV is the correction for the cell's size, mostly for the ions' polarisation beyond it. The motion and its forces are only those within the cell. By the forces that set off that motion, the phonons' mean energy is 105 meV, and so the Huang–Rhys factor is 11. That makes the band 0.82 eV wide at half its height in the cold, and 0.84 eV at 300 K. The two states' parabolas cross 3.9 eV up, which is the classical barrier to capture without light. Any error in HSE06's gap passes into these energies. Stiff modes rule the phonons' mean energy, so the Huang–Rhys factor is a lower bound. This isn't the light of a transition within Ti's own d or f shells, which wasn't calculated. This hybrid's light, as it's calculated here, wasn't checked against measurement.", "Where Ti has a partly filled d or f shell, its levels are less sure, since its starting structures and spins come from semilocal functionals, and a hybrid too can misplace such a shell. The search stops at a charge of −4, though the defect may have room for more electrons. So a level may be missing where the Fermi level is high.", "HSE06 often makes so wide a gap too narrow, by a few tenths of an eV or, in the widest, by over 2 eV, so levels may lie further from one edge or both than is given, and one just inside the true gap may be missed."], "on DD-RSH-CAM": ["Our DFT code then relaxed the perfect cell and eight of the defect's structures in DD-RSH-CAM, on the same lattice. The perfect cell's atoms hardly moved. The valence-band top and the gap of 11.66 eV are DD-RSH-CAM's by our DFT code for the crystal's own cell, whose atoms were relaxed likewise, but on a k-mesh and with its symmetry kept. That narrowed the gap by 0.01 eV. DD-RSH-CAM's share of exact exchange falls from 100% at short range to 34% at long range, which is the inverse of the crystal's electronic permittivity, and is half way between at 0.3 Å.", "At each structure's end our DFT code searched for a lower electronic state, with the net spin free. The atoms were held in that search, so it can miss a state that is lower only once they have moved. For the states that count it found none more than 0.03 eV lower.", "With r²SCAN, VASP also relaxed the states that are stable or nearly so in a larger supercell, of 224 atoms whose images lie 12.5 Å apart, and corrected them likewise. That changed their energies by −0.10 eV at +2, −0.07 eV at +1, −0.09 eV at 0, −0.17 eV at −1, −0.33 eV at −2, −0.19 eV at −3 and −0.18 eV at −4. DD-RSH-CAM wasn't run in that cell, and its energies at those charges are given the same changes. A still larger cell might move a level by up to as much again, either way. Any other charge takes the change of the nearest one that was repeated.", "As the Fermi level rises through the gap, the defect's charge goes from +2 to +1, then 0, then −1, then −4. (+2/+1) lies 4.28 eV above the valence-band top and 7.38 eV below the conduction-band bottom. (+1/0) lies 6.68 eV above the valence-band top and 4.98 eV below the conduction-band bottom. (0/−1) lies 9.91 eV above the valence-band top and 1.75 eV below the conduction-band bottom. (−1/−4) lies 10.60 eV above the valence-band top and 1.07 eV below the conduction-band bottom. It takes more than one electron at once (negative U), and there the charge −2 lies 0.03 eV higher and −3 lies 0.14 eV higher.", "Counting from the valence-band top, the study from r²SCAN's energies, in HSE06's gap of 9.6 eV, has (+2/+1) at 3.70 eV; (+1/0) at 5.57 eV; (0/−1) at 8.23 eV; (−1/−2) at 9.03 eV; (−2/−4) at 9.20 eV. That puts (+2/+1) 5.87 eV, (+1/0) 4.00 eV, (0/−1) 1.34 eV, (−1/−2) 0.53 eV and (−2/−4) 0.36 eV below HSE06's conduction-band bottom.", "At a charge of +2, it has 4 O at 1.78 to 1.81 Å, where Be had 4 O at 1.64 Å. At a charge of +1, with one unpaired electron and 85% of the atoms' spin on one Ti, it has 4 O at 1.83 to 1.95 Å, where Be had 4 O at 1.64 Å. At a charge of 0, with two unpaired electrons and 82% of the atoms' spin on one Ti, it has 4 O at 1.95 to 2.03 Å, where Be had 4 O at 1.64 Å. At a charge of −1, with three unpaired electrons and 66% of the atoms' spin on one Ti, it has 4 O at 1.97 to 2.07 Å, where Be had 4 O at 1.64 Å. At a charge of −4, it has 4 O at 1.92 to 2.27 Å and 3 Be at 2.28 Å, where Be had 4 O at 1.64 Å, and lies 0.5 Å off the site, and 3 Be atoms have moved 0.8 Å towards the defect's site.", "The defect's own relaxation in DD-RSH-CAM gained 0.05 eV at +2, 0.03 eV at +1, 0.01 eV at 0, 0.05 eV at −1, 0.04 eV at −2, 0.07 eV at −3 and 0.09 eV at −4.", "At a charge of 0 the defect can capture a hole from the valence-band top, which frees 6.68 eV. The atoms then move, by 1.1 amu^½ Å in mass-weighted distance, and give 1.27 eV to phonons, so the emission peaks at 5.41 eV. Of that relaxation, 0.45 eV is the correction for the cell's size, mostly for the ions' polarisation beyond it. The motion and its forces are only those within the cell. By the forces that set off that motion, the phonons' mean energy is 105 meV, and so the Huang–Rhys factor is 12. That makes the band 0.86 eV wide at half its height in the cold, and 0.88 eV at 300 K. The two states' parabolas cross 5.7 eV up, which is the classical barrier to capture without light. Any error in DD-RSH-CAM's gap passes into these energies. Stiff modes rule the phonons' mean energy, so the Huang–Rhys factor is a lower bound. This isn't the light of a transition within Ti's own d or f shells, which wasn't calculated. This hybrid's light, as it's calculated here, wasn't checked against measurement.", "Where Ti has a partly filled d or f shell, its levels are less sure, since its starting structures and spins come from semilocal functionals, and a hybrid too can misplace such a shell. The search stops at a charge of −4, though the defect may have room for more electrons. So a level may be missing where the Fermi level is high.", "In our tests on oxides of Zn, Cd or main-group metals, DD-RSH-CAM's gap was usually wider than the measured one, in nine of them by 0.7 eV on average. So this gap may be too wide, and levels may lie nearer one edge or both than is given."]}, "run_times": ["HSE06 single point, with a search for lower states, in our DFT code, 2 runs (104 atoms): 123 to 488 s each on 8 vCPUs (AMD EPYC).", "HSE06 relaxation, with a search for lower states, in our DFT code, 9 runs (104 atoms): 61 to 1,486 s each on 8 vCPUs (AMD EPYC, Intel Xeon).", "HSE06 band edges of the host in our DFT code, 2 runs (4 atoms): 5 to 6 s each on 16 vCPUs (AMD EPYC).", "HSE06 relaxation of the host's own cell in our DFT code (4 atoms): 7 s on 8 vCPUs (AMD EPYC).", "DD-RSH-CAM single point, with a search for lower states, in our DFT code, 2 runs (104 atoms): 230 to 1,035 s each on 8 vCPUs (AMD EPYC).", "DD-RSH-CAM relaxation, with a search for lower states, in our DFT code, 9 runs (104 atoms): 119 to 5,372 s each on 8 vCPUs (AMD EPYC, Intel Xeon).", "DD-RSH-CAM band edges of the host in our DFT code (4 atoms): 6 s on 16 vCPUs (AMD EPYC).", "DD-RSH-CAM relaxation of the host's own cell in our DFT code (4 atoms): 14 s on 8 vCPUs (AMD EPYC).", "DD-RSH-CAM band edges of the host in our DFT code (4 atoms): 28 s on 8 vCPUs (Intel Xeon).", "HSE06 single point of a reference in our DFT code, 2 runs (2 atoms): 10 to 37 s each on 8 vCPUs (AMD EPYC).", "r²SCAN single point, with a search for lower states, in our DFT code, 7 runs (104 atoms): 38 to 272 s each on 8 vCPUs (AMD EPYC, Intel Xeon).", "r²SCAN single point of a reference in our DFT code, 2 runs (2 atoms): 3 to 6 s each on 8 vCPUs (AMD EPYC).", "G₀W₀ of the host in our DFT code (4 atoms): 12 s on 16 vCPUs (Intel Xeon).", "G₀W₀ of a doped supercell in our DFT code (104 atoms): 45 s on 16 vCPUs (AMD EPYC)."]}